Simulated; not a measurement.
{"formula": "Y9In3N2", "space_group": "P-3m1", "property": "relaxed structure and formation energy", "method": {"name": "r²SCAN", "program": "dft", "known_error": "On alloys and other crystals with few anions or none in our tests, it missed measured formation enthalpies by 0.05 eV per atom and volumes by 1.5% on average."}, "notes": ["A learned potential took the relaxation's first steps, and DFT finished it. No distortion of lower symmetry was looked for, except any that an order of spins or orbitals brings, so the crystal may be unstable against one.", "The hull is built from a list of measured and predicted phases of these elements, in the same method. Most of those were relaxed by a learned potential and then loosely by DFT, which in a few left the potential's cell as it was.", "In our tests the cohesive energies of 22 transition metals missed by 0.4 eV per atom on average, and a compound carries its elements' errors in proportion.", "The states at the Fermi level are averaged over about 0.1 eV.", "A label such as Y1 counts that element's sites, in the structure's order.", "The formation energy is relative to hcp Y (ferromagnetic in r²SCAN, unlike the real metal; the moments lower it by about 40 meV per atom), tetragonal In and N₂ molecules.", "Our list of phases has no other structure of this formula, so none was compared."], "caution": "Some of these results are doubtful; see the notes after them.", "structure": {"cell": {"a": 6.845, "c": 8.401}, "sites": [["Y", "3e", 0.5, 0, 0], ["Y", "6i", 0.1703, 0.8297, 0.3288], ["In", "1a", 0, 0, 0], ["In", "2d", "1/3", "2/3", 0.6656], ["N", "2d", "1/3", "2/3", 0.1629]], "relaxed_in": "r²SCAN", "before_relaxation": {"source": "a calculated one from the Alexandria database", "space_group": "P-3m1", "cell": {"a": 6.865, "c": 8.417}, "sites": [["Y", "3e", 0.5, 0, 0], ["Y", "6i", 0.1703, 0.8297, 0.3285], ["In", "1a", 0, 0, 0], ["In", "2d", "1/3", "2/3", 0.666], ["N", "2d", "1/3", "2/3", 0.1651]]}}, "values": {"formation_energy_eV_per_atom": -0.907, "energy_above_hull_meV_per_atom": 41, "cohesive_energy_eV_per_atom": 4.75, "band_gap_eV": 0.0, "states_at_fermi_level_per_eV_per_atom": 0.63, "unenhanced_sommerfeld_coefficient_mJ_per_K2_per_mol_of_atoms": 1.5, "density_g_per_cm3": 5.71, "volume_Å3_per_atom": 24.35, "magnetic_order": "ferromagnetic", "kind_of_order_is_decided_in_this_method": true, "net_moment_μB_per_formula_unit": 1.88, "dimensions_of_bonding": 3, "is_polar": false, "nearest_neighbours_Å": {"Y–N": 2.38, "Y–In": 3.42}, "neighbours": {"Y1": "2 N at 2.40 Å (180° apart), 8 Y (4 at 3.38 and 4 at 3.42 Å) and 4 In (2 at 3.42 and 2 at 3.43 Å)", "Y2": "1 N at 2.38 Å, 8 Y at 3.35 to 3.51 Å and 4 In (3 at 3.42 and 1 at 3.43 Å)", "In1": "12 Y at 3.42 Å [cuboctahedron]", "In2": "12 Y (6 at 3.42 and 6 at 3.43 Å) [cuboctahedron]", "N": "6 Y (3 at 2.38 and 3 at 2.40 Å) [NY₆ octahedron]"}, "lowest_mixture_of_other_formulas": [{"formula": "Y3InN", "space_group": "Pm-3m", "share_of_atoms": 0.714, "formation_energy_eV_per_atom": -1.178, "structure_is_by_analogy": true}, {"formula": "Y2In", "space_group": "P6_3/mmc", "share_of_atoms": 0.214, "formation_energy_eV_per_atom": -0.495, "structure_is_from": "the Materials Project"}, {"formula": "Y", "share_of_atoms": 0.071}], "energy_above_that_mixture_meV_per_atom": 41}, "notes_on_the_results": {"notes": ["DFT often gives a metal weak moments that the real one lacks, so this one's may not be real."]}, "run_times": {"relaxation_and_ground_state": ["The learned potential PET-MAD, first guess at the structure, which DFT may not use (14 atoms): 11 s on 4 vCPUs (AMD EPYC).", "r²SCAN single point, 5 runs (14 atoms): from 12 s (5×5×5 k-mesh, light settings) to 8.3 min (5×5×5 k-mesh, spin-polarised, light settings) on 4 vCPUs (Intel Xeon), summing to 11 min.", "r²SCAN single point, 8 runs: from 11 s (14 atoms, 288 k-points) to 7.3 min (14 atoms, 5×5×5 k-mesh, spin-polarised, light settings) on 16 vCPUs, summing to 15 min.", "r²SCAN relaxation, 2 runs (14 atoms, 144 k-points): 57 s (8 steps) and 1.9 min (spin-polarised, 6 steps) on 16 vCPUs.", "r²SCAN single point with band energies (14 atoms, 288 k-points, bands at 104 k-points, spin-polarised): 80 s on 16 vCPUs (AMD EPYC).", "Together these used 5.9 vCPU-hours."]}}